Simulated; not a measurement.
{"formula": "La2CoCu", "space_group": "Amm2", "property": "plasma frequency and Fermi velocity", "method": {"name": "r²SCAN", "program": "The DFT code and BoltzTraP2 26.3.1", "known_error": "In our tests on 28 metals, its plasma frequencies missed the measured ones by 13% in the median and were mostly too high, most of all in the magnets Fe and FeSn, at 1.7 and 2.6 times the measured."}, "notes": ["BoltzTraP2 interpolated the bands from 476 irreducible k-points. The sums over the Fermi surface are at 300 K, without spin–orbit coupling. The plasma frequency is Drude's, unscreened. All electrons are taken to have one mean free path λ, which isn't calculated. Correlations that make electrons heavier are left out.", "These are the figures of the magnetic order that is given, and can change much with that order.", "The remaining notes are on the crystal's structure and ground state.", "r²SCAN puts the magnetic metals Cr, Fe and Co too low in energy beside many of their compounds, so one that has been made can seem unstable, most of all where that element is among its competing phases.", "r²SCAN can give a metal moments that are too large, or that the real one lacks, and can choose the wrong order."], "values": {"plasma_frequency_eV": 1.99, "rms_fermi_velocity_1e5_m_per_s": 2.29, "resistivity_times_mean_free_path_1e-16_ohm_m2": 30.3, "lowest_plasma_frequency_eV": 1.67, "highest_plasma_frequency_eV": 2.42, "resistivity_times_mean_free_path_along_best_axis_1e-16_ohm_m2": 21.6, "resistivity_times_mean_free_path_along_worst_axis_1e-16_ohm_m2": 41.3}, "structure": {"cell": {"a": 4.611, "b": 3.833, "c": 10.863}, "sites": [["La", "2a", 0, 0, 0], ["La", "2b", 0.5, 0, 0.2775], ["Co", "2a", 0, 0, 0.713], ["Cu", "2b", 0.5, 0, 0.5729]], "relaxed_in": "r²SCAN", "starting_structure": "a calculated one from the Alexandria database"}, "ground_state": {"method": "r²SCAN", "program": "dft", "energy_above_hull_meV_per_atom": 97, "magnetic_order": "antiferromagnetic"}, "notes_on_the_results": {"notes": ["The plasma frequency is 2.42 eV along a, 1.80 along c and 1.67 along b, with a root mean square of 1.99. On their own k-mesh, these sums have 0.69 states per eV and atom at the Fermi level.", "The resistivity times λ is 21.6 × 10⁻¹⁶ Ω m² along a, 35.2 along c and 41.3 along b, with a harmonic mean of 30.3."]}, "run_times": {"this_property": ["r²SCAN single point with band energies, 5 runs (8 atoms, 640 k-points, spin-polarised): from 63 s (bands at 72 k-points) to 4.2 min (bands at 320 k-points) on 16 vCPUs (Intel Xeon), summing to 11 min.", "BoltzTraP2, band interpolation and Boltzmann transport, 3 runs (8 atoms): from 3 s (10 bands, 72 irreducible k-points) to 5 s (12 bands, 476 irreducible k-points) on 4 vCPUs (AMD EPYC), summing to 13 s.", "Together these used 3.0 vCPU-hours."]}}